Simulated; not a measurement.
{"formula": "Ba2Ru7O18", "space_group": "P-1", "property": "surface energy and band edges", "of": {"face": "(0 1 0)", "termination": "half a plane of RuO2, with O at 0.56 Å beneath it as cut"}, "method": {"name": "r²SCAN on a slab", "program": "dft", "known_error": "Magnets with a gap are untested, and on ten faces of other crystals ionisation energies were on average 0.8 eV too low in r²SCAN and 0.4 eV off in HSE06, and up to 1.7 and 1.1 too low."}, "notes": ["The band edges are the crystal's own, and leave out the face's states in the gap.", "The moments are sizes, for each element's outermost atoms, however deep those lie. Each is within a sphere whose radius is about 0.4 of its atom's shortest bond, so a change in that bond at the face changes the value by that alone.", "The cut leaves half of one plane on each side, and a face that ends in a whole plane can have very different values.", "The cut breaks 9.9 Ru–O (1.91 to 2.06 Å) and 7.9 Ba–O (2.80 to 2.86 Å) bonds per nm², for the two new faces together.", "The slab's atoms weren't shaken in DFT, so any distortion that orders the orbitals at the face may have been missed. In our tests with a U on six faces whose ions have a choice of orbitals, shaking lowered two surface energies, by 12 and 23%.", "The slab is bare and stoichiometric. A learned potential (PET-OMat) chose its cut and starting positions, from which r²SCAN relaxed it, with its middle held. A reconstruction may have been missed.", "The remaining notes are on the crystal's structure and ground state.", "A non-collinear magnetic order, of which none was calculated, may be lower.", "r²SCAN can choose the wrong magnetic order, or give one to a crystal that really has none."], "caution": "Some of these results are doubtful; see the notes after them.", "values": {"surface_energy_J_per_m2": 1.04, "ionisation_energy_eV": 5.58, "electron_affinity_eV": 5.37, "gap_at_face_eV": 0.09, "empty_surface_states_below_conduction_bottom_eV": 0.11, "tensile_surface_stress_averaged_over_directions_N_per_m": -0.2, "outer_atoms_move_out_from_slab_middle_A": {"O": {"least": 0.26, "greatest": 1.15}, "Ru": -0.13}, "moment_within_spheres_of_topmost_atoms_μB": {"Ru": 0.28}, "their_moment_within_spheres_in_the_crystal_μB": {"Ru": 0.81}}, "structure": {"cell": {"a": 6.775, "b": 7.16, "c": 7.507, "alpha": 93.48, "beta": 94.39, "gamma": 115.28}, "sites": [["Ba", "2i", 0.3193, 0.691, 0.1255], ["Ru", "1a", 0, 0, 0], ["Ru", "2i", 0.176, 0.3841, 0.6998], ["Ru", "2i", 0.1973, 0.8772, 0.6823], ["Ru", "2i", 0.3917, 0.2775, 0.3822], ["O", "2i", 0.0849, 0.2675, 0.9146], ["O", "2i", 0.0868, 0.7688, 0.4459], ["O", "2i", 0.1, 0.1297, 0.2529], ["O", "2i", 0.0999, 0.6011, 0.7702], ["O", "2i", 0.2727, 0.9943, 0.9276], ["O", "2i", 0.2902, 0.1738, 0.612], ["O", "2i", 0.3169, 0.512, 0.4854], ["O", "2i", 0.4801, 0.5605, 0.81], ["O", "2i", 0.4927, 0.9129, 0.6673]], "relaxed_in": "r²SCAN", "starting_structure": "a calculated one from the Materials Project", "slab": {"atoms": 162, "thickness_A": 19.3, "surface_cell": {"a": 9.72, "b": 10.49, "gamma": 95.9}}}, "ground_state": {"method": "r²SCAN", "program": "dft", "energy_above_hull_meV_per_atom": 0, "magnetic_order": "antiferromagnetic"}, "notes_on_the_results": {"notes": ["Relaxing moves O atoms by up to 1.5 Å, so the values are of a face that has rearranged, and may no longer end as it was cut.", "The slab was started in the crystal's magnetic order, and no other was tried, but the spins of some Ru atoms near a face turned over.", "A calculation of the band edges in HSE06 failed, since the slab's spins changed in one of its runs.", "Another cut of this face gives 1.06 J/m², as the mean of its two sides.", "The remaining notes are on the crystal's structure and ground state.", "Against the structure on which the magnetic orders were first compared, the lowest one's relaxation shifts atoms by up to 0.07 Å.", "Without a U, the gap in r²SCAN of a compound with moments on an open d shell can be several times too narrow.", "The ground state leaves out spin–orbit coupling, which is strong on Ru, and can change or remove the moments, and with them the order and any gap."]}, "run_times": {"this_property": ["The learned potential PET-OMat, first guess at the structure, which DFT may not use (54 atoms): 10 s on 4 vCPUs (Intel Xeon).", "The learned potential PET-OMat, screening and relaxations of candidate slabs, 6 runs: from 8 s (at most 96 atoms) to 12 min (at most 200 atoms, 13 faces) on 16 vCPUs, summing to 20 min.", "r²SCAN single point, 7 runs (spin-polarised): from 3.9 min (54 atoms, 280 k-points) to 16 h (270 atoms, 20 k-points, cell with vacuum) on 32 vCPUs, summing to 18 h.", "r²SCAN single point, 9 runs (spin-polarised): from 86 s (54 atoms, 54 k-points) to 1.7 h (162 atoms, 9 k-points, cell with vacuum) on 16 vCPUs, summing to 3.2 h.", "r²SCAN relaxation in a fixed cell, with its SCF unconverged, 2 runs (108 atoms, spin-polarised, cell with vacuum): 43 min (8 k-points) and 46 min (9 k-points) on 16 vCPUs (AMD EPYC).", "r²SCAN relaxation in a fixed cell, 8 runs (spin-polarised, cell with vacuum): from 63 min (162 atoms, 4 k-points, 8 steps) to 6.8 h (270 atoms, 12 k-points, 5 steps) on 32 vCPUs, summing to 24 h.", "r²SCAN relaxation in a fixed cell (108 atoms, 9 k-points, spin-polarised, cell with vacuum, 8 steps): 68 min on 16 vCPUs (AMD EPYC).", "r²SCAN single point with band energies, 3 runs (162 atoms, spin-polarised, cell with vacuum): from 54 min to 90 min (both of those: 9 k-points, bands at 14 k-points) on 32 vCPUs (AMD EPYC), summing to 3.4 h.", "r²SCAN single point with band energies, 2 runs (54 atoms, bands at 1 k-point, spin-polarised): 56 s (36 k-points) and 57 s (12 k-points) on 16 vCPUs.", "HSE06 single point with band energies (54 atoms, 12 k-points, bands at 5 k-points, spin-polarised): 20 min on 32 vCPUs (Intel Xeon).", "HSE06 single point, with its SCF unconverged, 4 runs (108 atoms, spin-polarised, cell with vacuum): from 34 min (4 k-points) to 50 min (6 k-points) on 32 vCPUs, summing to 2.9 h.", "HSE06 single point, 2 runs (108 atoms, spin-polarised, cell with vacuum): 4.7 h (4 k-points) and 6.4 h (6 k-points) on 32 vCPUs (AMD EPYC).", "Together these used 2012 vCPU-hours.", "These runs were for 4 cuts of its faces together."]}}